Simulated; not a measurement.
{"title": "Br₂ breaking its Br–Br bond, on bare rutile GeO₂(110)", "sort": "an etchant's dissociation", "process": "chemical etching, by neutral molecules or atoms in a vacuum, with no ions, light or solvent", "equation": "the surface + Br₂(g) → Br (on 1 Ge) + Br (on 1 O)", "notation": "A star marks an atom that is bound to the rest of the solid, a dot a dangling bond, and (g) one molecule or atom in the gas.", "surface": "bare rutile GeO₂(110).", "molecules": ["Br₂, bromine"], "series": [{"series": "A molecule breaks one of its bonds on a bare surface (the surface: bare rutile GeO₂(110))", "what_changes": "the etchant", "here": "Br₂"}, {"series": "A molecule breaks one of its bonds on a bare surface (the etchant: Br₂)", "what_changes": "the surface and its site", "here": "bare rutile GeO₂(110)"}], "method": {"slab": "The slab was cut from the bulk crystal, with 4 trilayers, of which the lowest 2 are held. Its back is bare and relaxed. For this record DFT relaxed all but the 72 held atoms of the slab's 144 (Ge₄₈O₉₆), in a periodic cell of 10.62 by 10.62 Å at 72° (1.07 nm²) that is 27.5 Å high. The cell's sides and the held atoms' places were set beforehand, with our DFT code, another plane-wave PAW code.", "dft": "Plane-wave PAW DFT in VASP 6.6.1, with a cutoff of 500 eV, the Γ point alone, Gaussian smearing of 0.01 eV and a dipole correction. Each gas is one molecule in a box, at the same cutoff. The PAW datasets are VASP's Br_GW, Ge_d and O_GW_new, whose projectors are applied in real space on slabs. Structures were converged on r²SCAN+rVV10's own forces, to 0.03 eV/Å unless a doubt says otherwise, by our optimiser, in which a learned potential only chooses the next point. Each energy is then a single point from a fresh start, with its total moment held at a whole number. Where a closed shell on a slab had orbitals that polarise easily, or a narrow gap, a start with opposed moments was tried too, and a triplet if that won, if the gap was narrow or, in r²SCAN+rVV10, if one atom had filled and empty levels close together. A molecule with a small gap was tried at other total moments. Other methods began from r²SCAN+rVV10's moments, and on a slab kept an open shell's total. The lowest state is given, and that search can miss a lower one. The values in HSE06-D3(BJ), rev-vdW-DF2 and RPBE are such single points on r²SCAN+rVV10's structures, and not those methods' own minima or saddles. RPBE has no dispersion term, so can put a state that dispersion binds, as it does a large adsorbed molecule, far too high. Short launches in RPBE start each run, seed its spins, and print the charges of r²SCAN+rVV10's orbitals, which they then hold still. Their energies and forces, of which VASP can warn, aren't used. HSE06's exact exchange is on VASP's coarser grid (PRECFOCK = Fast), which by an estimate puts about 1% of such cases off by 0.02 to 0.05 eV, or over 10% of a small value.", "search": "Paths were searched with the potential PET-MAD (PET-MAD-S 1.6, learned from r²SCAN without spin), with D3(BJ) added. From 1 choice of reacting atoms it relaxed 99 poses with the bonds half made, tried to climb from 6 of them to saddles, and drove the bonds from 10 other starts, and found 14 paths, repeats included. 3 of the lowest paths were then tried in DFT. Each saddle has a negative curvature in DFT, and was followed down on both sides. A lower path, or another reaction altogether, may exist. Any barrier between the gas and the path's start wasn't searched for in DFT. Beside those counts, a second search from 24 new starts, with another learned potential, offered DFT two further paths. The lowest product was sought from poses of the whole gas, and then by 206 relaxations in another learned potential, with the fragments set down at random sites or as in like cases' products. DFT relaxed 2 of the forms that those searches gave. The times that are listed leave out those searches' runs on the potentials. ", "zero_point_terms": "They are harmonic, from the vibrations of 11 atoms at and around the reacting bonds, with all the others held. DFT's are from central differences of 0.03 Å, which soften the turning of an X–H, so that a free H₂'s or HF's reads up to about 200i cm⁻¹. "}, "known_errors": ["This sort of step hasn't been checked against measurements. Where 17 saddles from the same search were set against experiments, mostly for small molecules on silicon and metals, r²SCAN+rVV10's energy from the gas was off by 0.38 eV on average (70% of their mean size), and too low in 16. These checks, and any counts of repeated searches, are from calculations in our DFT code, another code. The quickest 26 of 28 steps that were searched afresh in both codes had the same sort of outcome, though in one a search found only a part of the path. Their r²SCAN+rVV10 barriers and other energies differed by a mean 0.018 eV (under 2%), and by at most 0.05 eV but for two reaction energies (0.13 and 0.28 eV), whose searches probably found different products. The other 2 weren't compared.", "In a random 44 steps with a whole barrier, a harder search from another seed moved that by a mean 0.04 eV (3%), and lowered no highest saddle by over 0.05 eV, but in two it found only a barrier 0.3 or 0.5 eV (5 or 48%) higher. Of eight with a partial or stray path, it lowered one by 1.05 eV (75% of those barriers' mean). Of 11 with no barrier, it gave a saddle in one. ", "Energies are electronic ones, extrapolated to no smearing, with no zero-point, thermal or entropy terms and no spin–orbit coupling. They hold for this slab and coverage, and the slab's size wasn't varied for this case.", "The usual search tries only some starts, at nearby pairs of sites, so for a dissociation it can miss a much easier route, such as an attack from another side or by a farther atom."], "doubts": ["Binding on this face changes with the number of layers. On the bare slab, split water is bound about 0.1 eV (7%) more weakly than with five or six."], "reacting_bonds": {"mechanism_searched": "One Br–Br bond parts. The halves were drawn towards open atoms of the surface, but are free to end anywhere, or to part further.", "site_and_mechanism": "with Br drawn to Ge and Br to O", "bonds_to_break": ["Br145–Br146"], "pairs_that_the_search_drew_together": ["Ge115–Br145", "O140–Br146"]}, "outcome": "One saddle was found on the path. The lowest product found is another form of Br (on 1 Ge) + Br (on 1 O). At the saddle O140–Br146 is 2.04 Å and the angle O140–Br146–Br145 is 135°, so O140 attacks from behind the bond. ", "values": [{"quantity": "barrier", "definition": "The energy of the saddle less that of the path's start.", "eV": {"r²SCAN+rVV10": 0.72, "HSE06-D3(BJ)": 0.86, "rev-vdW-DF2": 0.68, "RPBE": 1.13}, "agreement": "The slab's 3 methods with dispersion span 0.18 eV, or 25% of r²SCAN+rVV10's value.", "zero_point_term_to_add_eV": {"r²SCAN+rVV10": -0.02}}, {"quantity": "saddle's energy from the gas", "definition": "The energy of the saddle less that of the reactants apart. It's negative where the saddle lies below the gas's level.", "eV": {"r²SCAN+rVV10": -0.03, "HSE06-D3(BJ)": 0.12, "rev-vdW-DF2": -0.02, "RPBE": 1.2}, "agreement": "The slab's 3 methods with dispersion lie on both sides of zero, and span 0.15 eV.", "zero_point_term_to_add_eV": {"r²SCAN+rVV10": 0.0}}, {"quantity": "reverse barrier", "definition": "The energy of the saddle less that of the path's end.", "eV": {"r²SCAN+rVV10": 0.41, "HSE06-D3(BJ)": 0.58, "rev-vdW-DF2": 0.26, "RPBE": 0.49}, "agreement": "The slab's 3 methods with dispersion span 0.32 eV, or 78% of r²SCAN+rVV10's value.", "zero_point_term_to_add_eV": {"r²SCAN+rVV10": -0.01}}, {"quantity": "largest rise", "definition": "Each method's own largest rise from one state to a later one, between the reactants and the products, among the states that it calculated. In r²SCAN+rVV10 it's from the path's start to the saddle.", "eV": {"r²SCAN+rVV10": 0.72, "HSE06-D3(BJ)": 0.86, "rev-vdW-DF2": 0.68, "RPBE": 1.2}, "agreement": "The slab's 3 methods with dispersion span 0.18 eV, or 25% of r²SCAN+rVV10's value.", "zero_point_term_to_add_eV": {"r²SCAN+rVV10": -0.02}}, {"quantity": "adsorption energy", "definition": "The energy of the path's start less that of the reactants apart. It's negative where the gas binds, before it reacts. Only places near the reacting sites were searched.", "eV": {"r²SCAN+rVV10": -0.76, "HSE06-D3(BJ)": -0.74, "rev-vdW-DF2": -0.7, "RPBE": 0.08}, "agreement": "The slab's 3 methods with dispersion agree on the sign, and span 0.06 eV, or 8% of r²SCAN+rVV10's value. RPBE, without dispersion, has the opposite sign to r²SCAN+rVV10.", "zero_point_term_to_add_eV": {"r²SCAN+rVV10": 0.02}}, {"quantity": "reaction energy", "definition": "The energy of the path's end less that of the reactants apart. It's negative where the step releases energy. The product is the minimum in which this path ends, and may not be the lowest.", "eV": {"r²SCAN+rVV10": -0.44, "HSE06-D3(BJ)": -0.46, "rev-vdW-DF2": -0.28, "RPBE": 0.72}, "agreement": "The slab's 3 methods with dispersion agree on the sign, and span 0.18 eV, or 41% of r²SCAN+rVV10's value. RPBE, without dispersion, has the opposite sign to r²SCAN+rVV10.", "zero_point_term_to_add_eV": {"r²SCAN+rVV10": 0.01}}, {"quantity": "reaction energy to the lowest product found", "definition": "The energy of the same bond's splitting, to the lowest product found, which DFT reached by another path. No path to that product is given. This case's series take this value. Its route or site: with Br drawn to Ge and Br to O.", "eV": {"r²SCAN+rVV10": -0.49, "HSE06-D3(BJ)": -0.51, "rev-vdW-DF2": -0.31, "RPBE": 0.7}, "agreement": "The slab's 3 methods with dispersion agree on the sign, and span 0.20 eV, or 41% of r²SCAN+rVV10's value. RPBE, without dispersion, has the opposite sign to r²SCAN+rVV10."}], "rate_constants": {"about": "log₁₀ of rates in s⁻¹ over one saddle at one site, by harmonic transition-state theory. Each takes its method's energies, and r²SCAN+rVV10's quantum vibrations of the atoms that the zero-point terms cover, with those under 50 cm⁻¹ raised to that. The spread is that of the methods with dispersion. It isn't the whole error, since tunnelling, other paths, anharmonic motion and the other atoms' entropy are left out. None is given where a barrier is too low for the theory, or from a molecule that the method binds by under 3kT. They haven't been checked against measurements, and aren't rates of growth or etching.", "tables": [{"of": "From the gas over the saddle. It's for a free site and an ideal gas at 1 Torr, and holds while adsorbed molecules mostly desorb again. None is given where they would mostly fill the site.", "rates": [{"celsius": 250, "log10_per_second": {"r²SCAN+rVV10": 1.4, "HSE06-D3(BJ)": -0.1, "rev-vdW-DF2": 1.2, "RPBE": -10.5}, "spread_in_decades": 1.5}, {"celsius": 600, "log10_per_second": {"r²SCAN+rVV10": 1.5, "HSE06-D3(BJ)": 0.7, "rev-vdW-DF2": 1.5, "RPBE": -5.6}, "spread_in_decades": 0.8}]}, {"of": "From the path's start over the saddle. The molecule can desorb instead, so this doesn't rank gases by how readily they react.", "rates": [{"celsius": 25, "log10_per_second": {"r²SCAN+rVV10": 0.0, "HSE06-D3(BJ)": -2.4, "rev-vdW-DF2": 0.7, "RPBE": null}, "spread_in_decades": 3.1}, {"celsius": 250, "log10_per_second": {"r²SCAN+rVV10": 5.2, "HSE06-D3(BJ)": 3.8, "rev-vdW-DF2": 5.6, "RPBE": null}, "spread_in_decades": 1.8}, {"celsius": 600, "log10_per_second": {"r²SCAN+rVV10": 7.9, "HSE06-D3(BJ)": 7.1, "rev-vdW-DF2": 8.2, "RPBE": null}, "spread_in_decades": 1.1}]}, {"of": "Backwards from the path's end over the saddle.", "rates": [{"celsius": 25, "log10_per_second": {"r²SCAN+rVV10": 5.4, "HSE06-D3(BJ)": 2.5, "rev-vdW-DF2": 7.9, "RPBE": 4.1}, "spread_in_decades": 5.4}, {"celsius": 250, "log10_per_second": {"r²SCAN+rVV10": 8.3, "HSE06-D3(BJ)": 6.7, "rev-vdW-DF2": 9.7, "RPBE": 7.6}, "spread_in_decades": 3.0}, {"celsius": 600, "log10_per_second": {"r²SCAN+rVV10": 9.9, "HSE06-D3(BJ)": 8.9, "rev-vdW-DF2": 10.7, "RPBE": 9.4}, "spread_in_decades": 1.8}]}]}, "notes": ["Where two minima follow each other on the path, the saddle between them wasn't located. They can differ in conformation or in bonding.", "No saddle was located between the path's start and intermediate 1. But a chain of 29 DFT points joins them, in steps of at most 0.45 Å for an atom and 0.15 Å for a bond, and in r²SCAN+rVV10 its top lies at -0.40 eV, against -0.03 eV for the saddle."], "states": {"about": "All of these are r²SCAN+rVV10's, unless a key names another method. An atom's number is its place in the cell, and a bonded neighbour is any atom within about 1.3 times the sum of the covalent radii, which at a saddle can be a mere contact. Energies count from the surface before the step, with any arriving gas far away. An imaginary wavenumber is from DFT's curvature along a direction that the optimiser's model gave, so its size is roughly a lower limit. A slab's gap and edges are those of the whole thin slab at its k-points, surface states and underside included, so they aren't the material's own. Where a molecule has no bound empty level, its LUMO is a state of its box. The dipole is the whole cell's, and is positive where its positive end is on top. Bader's charges are from VASP's smooth valence density, in basins that critic2 found, and in tests lay up to 0.23 e from those of our DFT code (about 6% of Si's, and 10% of H's). ", "in_order": [{"state": "the surface before the step", "is": "a minimum", "bonded_neighbours_Å": {"O140": "Ge121 1.79, Ge122 1.79"}, "bader_charges_e": {"Ge115": 2.5, "O140": -1.21}, "gap_eV": {"r²SCAN+rVV10": 2.26, "HSE06-D3(BJ)": 3.49}, "band_edges_from_the_vacuum_eV": {"r²SCAN+rVV10": {"highest_filled": -8.28, "lowest_empty": -6.02}, "HSE06-D3(BJ)": {"highest_filled": -9.17, "lowest_empty": -5.68}}, "dipole_e_Å": -0.01}, {"state": "the arriving gas", "is": "a molecule of Br₂", "lengths_Å": {"Br145–Br146": 2.29}, "bonded_neighbours_Å": {"Br145": "Br146 2.29", "Br146": "Br145 2.29"}, "bader_charges_e": {"Br145": 0.0, "Br146": 0.0}, "homo_lumo_gap_eV": {"r²SCAN+rVV10": 2.64, "HSE06-D3(BJ)": 3.7}}, {"state": "the path's start", "is": "a minimum", "energy_eV": -0.76, "lengths_Å": {"Br145–Br146": 2.32, "Ge115–Br145": 5.16, "O140–Br146": 2.59}, "bonded_neighbours_Å": {"O140": "Ge121 1.82, Ge122 1.82", "Br145": "Br146 2.32", "Br146": "Br145 2.32, Ge116 2.86"}, "bader_charges_e": {"Ge115": 2.5, "O140": -1.19, "Br145": -0.02, "Br146": 0.07, "sum over the atoms from the gas": 0.05}, "gap_eV": {"r²SCAN+rVV10": 1.78, "HSE06-D3(BJ)": 2.74}, "dipole_e_Å": 0.17, "other_bonds_since_the_reactants": "Ge116–Br146 formed"}, {"state": "intermediate 1", "is": "a minimum", "energy_eV": -0.75, "lengths_Å": {"Br145–Br146": 2.32, "Ge115–Br145": 2.85, "O140–Br146": 4.34}}, {"state": "the saddle", "is": "a saddle", "energy_eV": -0.03, "lengths_Å": {"Br145–Br146": 2.78, "Ge115–Br145": 2.54, "O140–Br146": 2.04}, "bonded_neighbours_Å": {"O140": "Ge122 1.91, Ge121 1.94, Br146 2.04", "Br145": "Ge115 2.54, Br146 2.78", "Br146": "O140 2.04, Br145 2.78"}, "bader_charges_e": {"Ge115": 2.39, "O140": -1.03, "Br145": -0.28, "Br146": 0.22, "sum over the atoms from the gas": -0.06}, "gap_eV": {"r²SCAN+rVV10": 1.49, "HSE06-D3(BJ)": 2.36}, "dipole_e_Å": 0.13}, {"state": "the path's end", "is": "a minimum", "energy_eV": -0.44, "lengths_Å": {"Br145–Br146": 3.78, "Ge115–Br145": 2.33, "O140–Br146": 1.83}, "bonded_neighbours_Å": {"O140": "Br146 1.83, Ge122 1.95, Ge121 1.97", "Br145": "Ge115 2.33", "Br146": "O140 1.83"}, "bader_charges_e": {"Ge115": 2.32, "O140": -1.02, "Br145": -0.43, "Br146": 0.39, "sum over the atoms from the gas": -0.04}, "gap_eV": {"r²SCAN+rVV10": 1.53, "HSE06-D3(BJ)": 2.5}, "dipole_e_Å": 0.22}]}, "structures": {"about": "Positions in Å of the reacting groups and the atoms that hold them, with the vacuum along +z. The minima and saddles are r²SCAN+rVV10's. The slab is periodic in its plane, so two bonded atoms may be printed a cell apart."}, "run_times": ["search for the step's paths with the learned potential PET-MAD and D3(BJ) (146 atoms): 1,074 s on 16 vCPUs (AMD EPYC).", "starts for a second search with the learned potential PET-MAD and D3(BJ) (146 atoms): 508 s on 8 vCPUs (AMD EPYC).", "searches for saddles and their ends with a learned potential, and not DFT (146 atoms): 62 s on one shared H100.", "single points on a second search's paths with the learned potential PET-MAD and D3(BJ) (146 atoms): 146 s on 4 vCPUs (AMD EPYC).", "r²SCAN+rVV10 relaxation in VASP, with the learned potential PET-MAD choosing the steps, 6 runs (144 to 146 atoms): 589 to 3,085 s each on 32 vCPUs (AMD EPYC, Intel Xeon).", "r²SCAN+rVV10 single point in VASP, after a rough start in RPBE, 12 runs (144 to 146 atoms): 604 to 3,457 s each on 32 vCPUs (AMD EPYC, Intel Xeon).", "r²SCAN+rVV10 relaxation of a molecule in VASP, with the learned potential PET-MAD choosing the steps (2 atoms): 223 s on 8 vCPUs (AMD EPYC).", "r²SCAN+rVV10 single point of a molecule in VASP, after a rough start in RPBE (2 atoms): 199 s on 8 vCPUs (AMD EPYC).", "r²SCAN+rVV10 search for saddles and their ends in VASP, with the learned potential PET-MAD choosing the steps (146 atoms): 10,318 s on 32 vCPUs (Intel Xeon).", "rev-vdW-DF2 single point of a molecule in VASP, after a rough start in RPBE (2 atoms): 129 s on 8 vCPUs (Intel Xeon).", "RPBE single point of a molecule in VASP, after a rough start in RPBE (2 atoms): 41 s on 8 vCPUs (AMD EPYC).", "HSE06-D3(BJ) single point of a molecule in VASP, after a rough start in RPBE (2 atoms): 54 s on 8 vCPUs (Intel Xeon).", "rev-vdW-DF2 single point in VASP, after a rough start in RPBE, 7 runs (144 to 146 atoms): 580 to 3,210 s each on 16 vCPUs (AMD EPYC, Intel Xeon).", "RPBE single point in VASP, after a rough start in RPBE, 7 runs (144 to 146 atoms): 483 to 1,513 s each on 16 vCPUs (AMD EPYC, Intel Xeon).", "HSE06-D3(BJ) single point in VASP, after a rough start in RPBE, 7 runs (144 to 146 atoms): 1,092 to 8,049 s each on 32 vCPUs (AMD EPYC, Intel Xeon).", "r²SCAN+rVV10 force constants by finite differences in VASP, 8 runs (144 to 146 atoms): 11,699 to 39,471 s each on 32 vCPUs (AMD EPYC, Intel Xeon).", "r²SCAN+rVV10 force constants by finite differences in VASP (2 atoms): 281 s on 8 vCPUs (AMD EPYC).", "r²SCAN+rVV10 search for a saddle and its ends in VASP, with the learned potential PET-MAD choosing the steps (146 atoms): 19,152 s on 32 vCPUs (Intel Xeon).", "r²SCAN+rVV10 chain of points between two minima in VASP, with the learned potential PET-MAD choosing the steps (146 atoms): 14,439 s on 32 vCPUs (Intel Xeon)."]}